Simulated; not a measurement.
{"formula": "BaPbSi2O6", "space_group": "Cmcm", "property": "refractive index and optical absorption", "method": {"name": "r²SCAN by independent particles, moved to HSE06's gap, without excitons, local fields, phonons or spin–orbit coupling", "program": "dft", "known_error": "In our tests on 54 crystals with direct gaps over 1.2 eV, it missed the refractive index measured below the gap by 3% on average, while Abbe numbers were about a quarter too high, and absorption near the edge was often only half the measured."}, "notes": ["If p, d or f levels of Pb form a band edge, spin–orbit coupling mixes them, which can brighten a weak or forbidden transition, though not one that parity forbids, and can shrink the spread between polarisations.", "The onsets share the error of HSE06's gap. In our tests on 56 compounds of Tl, Pb or Bi, HSE06 without spin–orbit coupling missed the measured gap by 0.5 eV on average, and was usually too wide.", "Coordinates of k are in the reciprocal axes of the conventional cell.", "The remaining notes are on the crystal's structure and ground state.", "The gap in r²SCAN is typically 20 to 30% too narrow, by our tests.", "With spin–orbit coupling a gap in r²SCAN is usually too narrow, so it needn't be nearer the real one than the gap without."], "caution": "Some of these results are doubtful; see the notes after them.", "values": {"refractive_index_at_long_wavelengths": 1.77, "electronic_permittivity": 3.13, "refractive_index_at_589_nm": 1.8, "refractive_index_at_589_nm_by_polarisation": {"along a": 1.81, "along b": 1.78, "along c": 1.81}, "birefringence_at_long_wavelengths": 0.029, "birefringence_at_589_nm": 0.031, "abbe_number": 41, "onset_of_direct_absorption_at_1_per_μm_eV": 5.84, "onset_above_band_gap_eV": 0.7, "onset_of_direct_absorption_at_10_per_μm_eV": 5.92, "direct_absorption_at_589_nm_per_μm": 0, "efficiency_of_an_ideal_solar_cell_0.5_μm_thick_by_direct_absorption_percent": 0.0}, "structure": {"cell": {"a": 5.527, "b": 15.481, "c": 7.326}, "sites": [["Ba", "4c", 0, 0.281, 0.25], ["Pb", "4c", 0, 0.5743, 0.25], ["Si", "8f", 0, 0.1043, 0.5298], ["O", "4a", 0, 0, 0], ["O", "4c", 0, 0.876, 0.25], ["O", "16h", 0.2422, 0.1476, 0.0504]], "relaxed_in": "r²SCAN", "starting_structure": "a measured one from the Crystallography Open Database"}, "ground_state": {"method": "r²SCAN", "program": "dft", "energy_above_hull_meV_per_atom": 0, "magnetic_order": "none"}, "notes_on_the_results": {"notes": ["Every transition is moved up by 1.00 eV, which makes the least direct gap 5.61 eV, as in HSE06. The band gap in HSE06 is 5.14 eV, and without phonons nothing is absorbed between the two.", "The transition across r²SCAN's least direct gap, at a point near k = (0, 1, 0.32), is weak: its Kane energy 2|p|²/m is 0.11 eV, as a mean over polarisations (0.34 along a, 0.00 along b and 0.00 along c). The first transition at that point whose mean Kane energy is 1 eV or more lies 0.47 eV higher.", "Some polarisation reaches 1 per μm at 5.67 eV, and at 5.86 eV all of them do, a spread of 0.19 eV. By axis, it is first reached at 5.67 eV along a, 5.86 eV along b and 5.86 eV along c.", "Up to 13 eV, the mean ε₂, smoothed, has 5 peaks, of which the lowest in energy and the most prominent are 3.3 at 6.3 eV, 2.7 at 7.6 eV, 3.3 at 10.1 eV and 2.5 at 12.6 eV.", "Spin–orbit coupling, which is left out, narrows the least direct gap by 0.37 eV, and may move the onsets by as much."]}, "run_times": {"this_property": ["HSE06 single point with band energies (20 atoms, 36 k-points, bands at 6 k-points): 37 s on 16 vCPUs (AMD EPYC).", "r²SCAN single point with independent-particle optics, 2 runs (20 atoms, 48 k-points): 22 s (1 k-point for the optics, 50 empty bands) and 13 min (75 empty bands) on 4 vCPUs (AMD EPYC).", "Together these used 62 vCPU-minutes."]}}